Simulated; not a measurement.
{"formula": "CdZn4Se4S", "space_group": "Imm2", "property": "point defect", "of": {"defect": "Al on Zn's site", "site": ["Zn", "4d", 0, 0.4007, 0.0198]}, "method": {"name": "r²SCAN supercell at one k-point, searched from several starting structures in PBEsol, corrected for its size, and set against HSE06's band edges", "program": "VASP 6.6.1, with our DFT code for the band edges and the permittivity, and pydefect 0.10.1 for the correction", "known_error": "Twenty donors' levels were 0.15 eV from measured ones on average, but the seven deeper than 0.1 eV were 0.4 off and the worst 1.4; formation energies were 0.5 eV off for Schottky and Frenkel pairs, nearly all in halides, and a like calculation of neutral oxygen vacancies was 0.8 eV off."}, "notes": ["Only the nearest neighbours are listed, so longer bonds may be left out.", "The remaining notes are on the crystal's structure and ground state.", "The gap in r²SCAN is typically 20 to 30% too narrow, by our tests."], "caution": "Some of these results are doubtful; see the notes after them.", "structure": {"cell": {"a": 4.03, "b": 20.11, "c": 5.722}, "sites": [["Cd", "2a", 0, 0, 0], ["Zn", "4d", 0, 0.203, 0.0213], ["Zn", "4d", 0, 0.4007, 0.0198], ["Se", "4d", 0, 0.105, 0.2758], ["Se", "4d", 0, 0.3016, 0.2743], ["S", "2b", 0, 0.5, 0.2309]], "relaxed_in": "r²SCAN", "starting_structure": "a calculated one from the Materials Project"}, "values": {"host_band_gap_eV": 2.3, "stable_charges": [1, 0], "transition_levels": [{"charges": "+1/0", "above_valence_band_eV": 2.28, "below_conduction_band_eV": 0.02, "kind": "shallow donor"}], "formation_energy_with_fermi_level_at_valence_band_top_eV": {"+1": -1.39, "0": 0.88}, "formation_energy_with_fermi_level_in_mid_gap_eV": -0.24, "growth_for_these_energies": {"favours_the_defect": "most", "chemical_potentials_from_elements_at_0_K_eV": {"Al": -0.54, "Zn": -0.17}, "in_equilibrium_with": ["the phases into which the crystal would decompose, in its place", "elemental Cd", "solid CdSe from the Materials Project", "solid ZnS from the Materials Project", "solid ZnSe from the Materials Project", "solid ZnAl₂S₄ from the Materials Project"]}}, "ground_state": {"method": "r²SCAN", "program": "our DFT code", "energy_above_hull_meV_per_atom": 13, "magnetic_order": "none"}, "notes_on_the_results": {"notes": ["Charges from +1 to −1 were calculated, in a supercell of 50 atoms whose images lie 9.9 Å apart. There, at one mean-value k-point, away from Γ, VASP relaxed ten defect structures with PBEsol, and then, with r²SCAN, the best at each charge that the defect held. A relaxation stops, often at its first step in the second functional, once it is predicted to gain under 4 meV more in the first or 8 meV in the second, and that gain is counted. One that runs out of steps may have up to 50 meV left. The size correction (after Kumagai and Oba) uses a static permittivity of 9.5. Of two sites it is on the one that is lowest at a charge of +1, by 0.07 eV in PBEsol. Its other charges were started only there, and on another site its levels may differ.", "Aligned by the mean electrostatic potential, HSE06's valence-band top lies 0.34 eV below r²SCAN's, and its conduction-band bottom 0.21 eV above r²SCAN's, whose gap is 1.75 eV with the supercell's settings. Unless it is said below, a deep level stays put while those edges move, so its depth changes by that edge's shift.", "The level (+1/0) is shallow: no deeper state of its electron was found by a search that began in PBEsol, and a hydrogen-like model with a calculated band mass of 0.14 free-electron masses binds it by roughly 0.022 eV.", "At a charge of +1, it has 1 S at 2.27 Å and 3 Se at 2.40 Å, where Zn had 1 S at 2.33 Å and 3 Se at 2.46 Å.", "These energies put the crystal 13 meV per atom above its competing phases of other formulas, which is within the functional's error, so it is taken as level with them, which narrows the chemical potentials' range or fixes them.", "At a charge of −1 the extra electrons spread widely from each of the search's usual starting structures that settled in PBEsol, whose conduction band lies too low. So three distorted starting structures were relaxed again at a k-point where that band lies 0.47 eV higher. The lowest structure that kept those electrons localised was relaxed in r²SCAN at the usual k-point, and kept them there too.", "With the Fermi level at the valence-band top, the formation energy is 4.46 eV at a charge of −1. By these runs that charge is never stable, and in a larger cell the defect may not keep it.", "With the Fermi level less than 1.39 eV above the valence-band top its energy is below zero, so it would form until it had pushed the Fermi level back."]}, "run_times": {"this_property": ["Our DFT code, r²SCAN single point (10 atoms, 40 k-points): 6 s on 4 vCPUs (AMD EPYC 9R45).", "Our DFT code, HSE06 single point (10 atoms, 48 k-points): 54 s on 16 vCPUs (Intel Xeon).", "Our DFT code, r²SCAN single point with band energies (10 atoms, 100 k-points, bands at 4 k-points): 33 s on 4 vCPUs (Intel Xeon Platinum 8259CL).", "Our DFT code, r²SCAN DFPT Γ-point phonons, permittivity and Born charges with their ground state (10 atoms, 60 k-points, 405-point k-mesh for the density and further k-points of its own for the field's response): 6.5 min on 4 vCPUs (Intel Xeon 6975P-C).", "pydefect, finite-size charge corrections, 10 runs: 2 to 3 s each on 4 vCPUs (AMD EPYC), summing to 25 s.", "Its runs, timed or not, include those on the perfect crystal, and any on an element, but not those behind its hull of competing phases."]}}